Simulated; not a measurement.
{"formula": "Ti2Fe2RhIrGa2", "space_group": "P-4m2", "property": "Bader charges", "method": {"name": "r²SCAN, with Bader's analysis of the density", "program": "our DFT code", "known_error": "In our tests on over 100 crystals, our DFT code's and VASP's mean charges of an element differed by 0.01 e in the median, and by about 0.3 e at most, in perchlorates, where our DFT code's match a calculation with all the electrons."}, "notes": ["Sites are numbered by element in the order of the structure's list, and are given only where an element's atoms differ by 0.05 e or more.", "A Bader charge is not an oxidation state: in a salt it's usually smaller, and in an alloy it also counts how the atoms share the space.", "Our own script averages the atoms' charges, and gives any maximum of the density on a bond between two like atoms of a non-metal or metalloid to those atoms.", "Electrons between the atoms, as in an electride, count as an atom's unless the density has a maximum there.", "The values leave out spin–orbit coupling.", "The remaining notes are on the crystal's structure and ground state.", "r²SCAN puts the magnetic metals Cr, Fe and Co too low in energy beside many of their compounds, so one that has been made can seem unstable, most of all where that element is among its competing phases."], "caution": "The crystal's structure or ground state is in some doubt; see the notes after the results.", "structure": {"cell": {"a": 4.205, "c": 5.947}, "sites": [["Ti", "2g", 0, 0.5, 0.2492], ["Fe", "1a", 0, 0, 0], ["Fe", "1c", 0.5, 0.5, 0.5], ["Rh", "1b", 0.5, 0.5, 0], ["Ir", "1d", 0, 0, 0.5], ["Ga", "2g", 0, 0.5, 0.7525]], "relaxed_in": "r²SCAN", "starting_structure": "a calculated one from the Open Quantum Materials Database"}, "values": {"mean_charges_e": {"Ti": 1.46, "Fe": -0.28, "Rh": -1.28, "Ir": -1.68, "Ga": 0.3}, "charges_of_unlike_sites_e": {"Fe1": -0.31, "Fe2": -0.24}, "mean_basin_volumes_Å3": {"Ti": 8.8, "Fe": 12.8, "Rh": 18.1, "Ir": 20.4, "Ga": 11.8}}, "ground_state": {"method": "r²SCAN", "program": "our DFT code", "energy_above_hull_meV_per_atom": 50, "magnetic_order": "antiferromagnetic"}, "notes_on_the_results": {"notes": ["The remaining notes are on the crystal's structure and ground state.", "Only some starts reach its moments, and DFT often gives such a metal moments that the real one lacks, so this one's may not be real."]}, "run_times": {"this_property": ["Our DFT code, r²SCAN single point with Bader charges, 2 runs (16 atoms, 432 k-points, spin-polarised): 84 to 96 s each on 16 vCPUs (AMD EPYC)."]}}